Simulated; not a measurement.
{"formula": "MgSe2O5", "space_group": "Pbcn", "property": "effective masses", "method": {"name": "r²SCAN without spin–orbit coupling or phonons, as the bare bands' conductivity masses, averaged over each edge's carriers at 300 K", "program": "The DFT code and BoltzTraP2 26.3.1", "known_error": "In our tests against HSE06 with spin–orbit coupling, r²SCAN's mean masses were 8% off for the electrons of 12 semiconductors and 13% off for the holes of nine, which were mostly too light."}, "notes": ["A carrier's mass is the harmonic mean over directions.", "The distance to the next band is the least at one k-point, among the states within 0.1 eV of the edge.", "The remaining notes are on the crystal's structure and ground state.", "The gap in r²SCAN is typically 20 to 30% too narrow, by our tests."], "values": {"electron_mass_mₑ": 1.3, "electron_masses_by_direction_mₑ": {"along c": 0.91, "along b": 1.2, "along a": 2.5}, "electron_density_of_states_mass_mₑ": 1.4, "effective_density_of_conduction_states_at_300_K_per_cm3": 4e+19, "conduction_bottom_at": "Γ", "distance_to_the_next_conduction_band_eV": 0.45, "hole_mass_mₑ": 1.3, "hole_masses_by_direction_mₑ": {"along c": 0.61, "along b": 2.5, "along a": 4.2}, "hole_density_of_states_mass_mₑ": 1.8, "effective_density_of_valence_states_at_300_K_per_cm3": 5.9e+19, "valence_top_at": "Γ", "distance_to_the_next_valence_band_eV": 0.07}, "structure": {"cell": {"a": 6.824, "b": 10.391, "c": 6.044}, "sites": [["Mg", "4c", 0, 0.0601, 0.25], ["Se", "8d", 0.1329, 0.3455, 0.0303], ["O", "4c", 0, 0.4314, 0.25], ["O", "8d", 0.1576, 0.0679, 0.5478], ["O", "8d", 0.1912, 0.2085, 0.157]], "relaxed_in": "r²SCAN", "starting_structure": "a calculated one from the Materials Project"}, "ground_state": {"method": "r²SCAN", "program": "dft", "energy_above_hull_meV_per_atom": 0, "magnetic_order": "none"}, "run_times": {"this_property": ["r²SCAN single point with band energies, 6 runs (32 atoms, 24 k-points): from 13 s (bands at 30 k-points) to 68 s (bands at 320 k-points) on 16 vCPUs (AMD EPYC), summing to 4.0 min.", "BoltzTraP2, band interpolation and Boltzmann transport (32 atoms, 6 bands, 443 irreducible k-points): 13 s on 4 vCPUs (AMD EPYC).", "Together these used 64 vCPU-minutes."]}}